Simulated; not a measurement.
{"material": "amorphous SiO₂/largely crystalline HfO₂ with an oxide layer of 75% Ca and 25% In", "family": "dipole layers between amorphous silica and largely crystalline hafnia", "design": {"dopant": "In", "codopant": "Ca", "share": 75}, "added_cations_1e14_per_cm2": {"Ca": 5.44, "In": 1.81}, "method": "Learned potentials made this structure. NEP89 quenched the two films, and PET-MAD relaxed them, and then, with every mass set to 25 u, melted the middle of the stack at 5000 K, held it at 3200 K for 4.5 ps, cooled it to 1400 K in 9 ps and then to 100 K, and relaxed it. r²SCAN at 500 eV (PAW, Γ point, dipole correction) then relaxed it for up to 12 steps, towards 0.12 eV/Å. Atoms tagged 0 stayed where the potentials put them, and those tagged 2 moved as one body. The undoped stacks' and crystalline oxides' values were calculated beforehand in the DFT code, with the same PAW files. A threshold shift is the vacuum step of a blank, which is the same stack with a layer of HfO₂, less this stack's.", "check_against_measurements": "This method missed its check: for six elements, differences between mean shifts were 0.32 V off, where 0.25 was allowed and predicting no change gives 0.44. That supports a large change's direction, and not its size. The other quantities are unchecked. No measured shift was compared for Ca. No measured shift was compared for In.", "limits": "There is no silicon channel, gate metal or fixed charge, and the layer was put at the interface by hand. The potentials have no explicit long-range electrostatics. PET-MAD's energies favour large dipoles more than r²SCAN's do, so it probably exaggerates differences between layers. The slab's free faces can set its gap. The melt's height is fixed by an assumed volume for each oxide, which the added thickness mostly repeats.", "note": "This is one small glass. Its step scatters from glass to glass by 0.6 to 1.2 V, depending on the layer, so only the mean of many is a prediction. A state's shares are as the DFT code divides it among the atoms, and another division would give other shares.", "zero_of_the_shifts": "The blank only adds HfO₂ to HfO₂, which should shift nothing, yet its vacuum step lies 0.26 ± 0.05 V from that of the stack with no layer, for an unknown cause. So the zero of these shifts is unsure by about that much, and those from the blank were mostly more negative than the measured ones.", "threshold_shift_of_all_cells_V": {"mean": -0.703, "standard_error": 0.071, "cells": 127, "mean_from_the_stack_with_no_layer": -0.442}, "r2SCAN": {"vacuum_step_hafnia_less_silica_eV": -0.264, "slab_gap_eV": 4.022, "highest_filled_state_shares": {"O": 0.95, "Si": 0.0, "Hf": 0.05, "Ca": 0.01, "In": 0.0}, "lowest_empty_state_shares": {"O": 0.63, "Si": 0.09, "Hf": 0.09, "Ca": 0.09, "In": 0.11}, "threshold_shift_V": -0.907, "largest_force_left_eV_per_angstrom": 0.217, "dopants": {"Ca": {"effective_coordination_number": 4.66, "oxygen_bond_angstrom": 2.317, "share_of_its_oxygens_on_Si": 0.54, "share_of_its_oxygens_on_Hf": 0.62}, "In": {"effective_coordination_number": 4.93, "oxygen_bond_angstrom": 2.141, "share_of_its_oxygens_on_Si": 0.4, "share_of_its_oxygens_on_Hf": 0.5}}, "Si_O_Si_bridges": 42, "oxygens_on_one_Si": 12, "O_O_bonds": 0}, "structure_from_the_learned_potentials": {"cell_angstrom": [10.5, 10.5, 28.0], "elements": "O O O O O Si Si O O O O O O O Si O O Si O O O Si Si Si Si O O Si O O O Si O Si O O O O O O O Si O O O Si O Si O O Si Si O O Si O Si O O Si Si O O O Si O Si O O Si O Si Hf Hf Hf Hf Hf O O O O Hf O O Hf O Hf Hf Hf O O O O Hf O Hf O O O O O O O O O O O O O O O Hf Hf O Hf O Hf O O O Hf O Hf O O O O Hf O Hf O Hf Hf Hf O O O O O O O O O Hf Ca O O Ca In O O O Ca O O O Ca In Ca Ca O", "tags": "11101111001111100001111010001011000001101101100001000001001011000110000121212121212221212211122211122221221121121221221211112211111121221221221111111111111111111", "positions_angstrom": [[1.739, 7.216, 12.026], [2.699, 8.836, 10.603], [2.15, 4.794, 9.869], [6.349, 4.383, 5.554], [7.063, 8.962, 9.114], [1.947, 8.815, 12.164], [1.861, 4.054, 11.401], [5.357, 6.022, 11.707], [3.03, 7.819, 5.907], [0.044, 4.913, 8.285], [10.248, 0.286, 9.802], [7.598, 2.707, 11.859], [8.446, 9.885, 11.417], [7.691, 5.048, 10.752], [9.428, 7.79, 15.634], [4.617, 9.996, 6.075], [5.6, 1.878, 5.561], [1.66, 4.864, 8.341], [2.139, 3.711, 7.309], [3.192, 4.612, 12.148], [7.472, 7.573, 11.329], [8.403, 2.062, 13.127], [2.523, 9.466, 9.103], [7.954, 4.515, 5.819], [6.649, 6.252, 10.788], [3.749, 8.804, 8.256], [10.024, 2.492, 7.24], [2.183, 3.877, 5.688], [6.691, 2.927, 9.485], [4.959, 3.397, 7.634], [0.604, 9.714, 12.004], [7.81, 3.465, 10.484], [3.728, 3.622, 5.258], [8.817, 10.15, 5.955], [9.662, 0.844, 5.223], [1.021, 2.878, 5.093], [1.15, 9.013, 8.253], [2.561, 0.557, 9.268], [6.236, 6.572, 9.206], [2.187, 6.271, 7.746], [0.572, 4.584, 12.15], [3.071, 1.477, 10.554], [5.723, 0.973, 8.033], [9.502, 8.334, 9.61], [3.642, 0.667, 11.761], [6.803, 7.678, 8.106], [1.872, 5.429, 5.28], [10.202, 9.527, 8.737], [5.679, 7.827, 6.937], [1.118, 0.283, 17.619], [5.149, 3.364, 6.006], [10.038, 2.383, 5.612], [9.385, 9.998, 7.456], [8.171, 4.303, 7.434], [5.798, 0.552, 6.451], [4.223, 2.407, 9.876], [9.48, 3.697, 8.182], [8.848, 3.365, 5.073], [9.739, 1.379, 12.404], [4.233, 8.568, 6.742], [8.104, 8.7, 10.35], [9.192, 3.188, 9.682], [7.244, 10.468, 6.072], [8.555, 5.945, 5.302], [9.135, 7.288, 6.022], [1.856, 2.485, 10.998], [5.382, 2.375, 8.789], [8.223, 7.359, 7.38], [0.26, 7.228, 6.199], [1.817, 6.752, 6.235], [8.934, 8.699, 5.22], [9.948, 0.149, 11.405], [0.958, 1.133, 22.491], [4.62, 4.692, 18.528], [3.553, 2.883, 21.406], [9.96, 7.786, 18.711], [8.801, 6.383, 21.383], [3.818, 2.758, 19.37], [2.436, 4.632, 21.111], [6.41, 5.859, 18.458], [7.681, 4.634, 21.098], [4.568, 5.15, 13.613], [4.923, 2.887, 22.88], [7.366, 9.877, 22.916], [6.218, 1.131, 22.502], [9.088, 9.852, 18.856], [3.554, 6.385, 21.404], [7.967, 4.554, 18.646], [8.799, 9.883, 21.382], [2.11, 2.88, 22.927], [4.276, 1.271, 17.386], [9.841, 2.149, 16.599], [3.231, 8.388, 16.734], [6.218, 4.633, 22.5], [10.168, 2.882, 22.858], [0.962, 4.63, 22.493], [5.861, 8.179, 16.882], [5.021, 4.932, 16.563], [10.456, 7.882, 14.324], [4.963, 1.139, 20.921], [4.963, 8.133, 20.919], [7.367, 6.383, 22.914], [2.108, 6.383, 22.92], [3.406, 9.96, 19.288], [7.682, 8.132, 21.095], [10.21, 1.136, 20.901], [6.233, 3.27, 18.61], [8.778, 2.782, 19.324], [10.211, 8.137, 20.903], [3.078, 6.292, 14.455], [5.097, 3.357, 14.103], [6.219, 8.13, 22.498], [6.675, 6.306, 16.385], [7.366, 2.884, 22.916], [0.962, 8.134, 22.491], [3.914, 6.571, 19.174], [3.551, 9.886, 21.403], [4.922, 9.886, 22.875], [6.026, 9.74, 18.895], [2.107, 9.884, 22.924], [2.615, 1.195, 18.564], [8.312, 7.629, 17.478], [5.667, 1.321, 18.81], [7.161, 1.024, 17.399], [10.169, 6.384, 22.857], [4.922, 6.384, 22.879], [8.63, 9.271, 15.618], [4.459, 8.376, 18.441], [1.059, 6.611, 18.932], [0.983, 4.61, 19.059], [2.606, 4.574, 17.96], [9.95, 1.356, 18.36], [8.799, 2.884, 21.383], [9.599, 3.966, 15.822], [2.435, 1.135, 21.108], [10.21, 4.631, 20.905], [9.966, 4.613, 17.798], [2.437, 8.137, 21.11], [4.961, 4.638, 20.92], [1.05, 2.489, 19.0], [10.166, 9.889, 22.857], [7.682, 1.132, 21.105], [8.883, 6.256, 19.414], [7.45, 9.502, 17.421], [5.1, 1.139, 13.293], [5.455, 9.633, 14.196], [7.393, 0.998, 13.754], [6.161, 2.836, 16.028], [0.959, 6.096, 13.574], [0.182, 7.883, 16.768], [2.596, 9.157, 13.604], [0.662, 5.014, 15.29], [1.331, 9.539, 15.623], [8.811, 3.218, 14.152], [7.719, 4.421, 16.607], [8.462, 6.529, 15.258], [7.491, 9.218, 13.654], [4.232, 8.178, 14.808], [3.403, 6.545, 10.622], [2.093, 6.312, 16.643], [5.756, 6.57, 14.54]]}, "structure_after_r2SCAN": {"cell_angstrom": [10.5, 10.5, 28.0], "elements": "O O O O O Si Si O O O O O O O Si O O Si O O O Si Si Si Si O O Si O O O Si O Si O O O O O O O Si O O O Si O Si O O Si Si O O Si O Si O O Si Si O O O Si O Si O O Si O Si Hf Hf Hf Hf Hf O O O O Hf O O Hf O Hf Hf Hf O O O O Hf O Hf O O O O O O O O O O O O O O O Hf Hf O Hf O Hf O O O Hf O Hf O O O O Hf O Hf O Hf Hf Hf O O O O O O O O O Hf Ca O O Ca In O O O Ca O O O Ca In Ca Ca O", "tags": "11101111001111100001111010001011000001101101100001000001001011000110000121212121212221212211122211122221221121121221221211112211111121221221221111111111111111111", "positions_angstrom": [[1.769, 7.057, 11.958], [2.685, 8.743, 10.574], [2.202, 4.713, 9.838], [6.349, 4.383, 5.554], [7.043, 8.944, 9.127], [1.95, 8.654, 12.129], [1.887, 3.908, 11.328], [5.397, 5.832, 11.645], [3.03, 7.819, 5.907], [0.044, 4.913, 8.285], [10.266, 0.248, 9.827], [7.591, 2.463, 11.711], [8.459, 9.793, 11.402], [7.778, 4.962, 10.801], [9.465, 7.273, 15.392], [4.617, 9.996, 6.075], [5.6, 1.878, 5.561], [1.66, 4.864, 8.341], [2.139, 3.711, 7.309], [3.208, 4.398, 12.134], [7.484, 7.488, 11.299], [8.321, 1.852, 13.024], [2.519, 9.416, 9.104], [7.954, 4.515, 5.819], [6.692, 6.134, 10.764], [3.749, 8.804, 8.256], [10.024, 2.492, 7.24], [2.183, 3.877, 5.688], [6.7, 3.005, 9.416], [4.959, 3.397, 7.634], [0.594, 9.549, 11.989], [7.839, 3.387, 10.455], [3.728, 3.622, 5.258], [8.817, 10.15, 5.955], [9.662, 0.844, 5.223], [1.021, 2.878, 5.093], [1.15, 9.013, 8.253], [2.595, 0.506, 9.21], [6.308, 6.512, 9.182], [2.187, 6.271, 7.746], [0.555, 4.422, 12.003], [3.104, 1.39, 10.502], [5.723, 0.973, 8.033], [9.502, 8.301, 9.57], [3.628, 0.527, 11.692], [6.803, 7.678, 8.106], [1.872, 5.429, 5.28], [10.202, 9.527, 8.737], [5.679, 7.827, 6.937], [1.001, -0.211, 17.338], [5.149, 3.364, 6.006], [10.038, 2.383, 5.612], [9.385, 9.998, 7.456], [8.171, 4.303, 7.434], [5.798, 0.552, 6.451], [4.266, 2.347, 9.892], [9.48, 3.697, 8.182], [8.848, 3.365, 5.073], [9.737, 1.233, 12.439], [4.233, 8.568, 6.742], [8.109, 8.63, 10.33], [9.22, 3.126, 9.656], [7.244, 10.468, 6.072], [8.555, 5.945, 5.302], [9.135, 7.288, 6.022], [1.858, 2.352, 10.912], [5.398, 2.376, 8.785], [8.223, 7.359, 7.38], [0.26, 7.228, 6.199], [1.817, 6.752, 6.235], [8.934, 8.699, 5.22], [9.971, 0.029, 11.418], [0.895, 0.513, 22.285], [4.56, 4.115, 18.281], [3.49, 2.263, 21.2], [9.895, 7.191, 18.527], [8.738, 5.763, 21.177], [3.756, 2.118, 19.148], [2.374, 4.012, 20.905], [6.333, 5.282, 18.335], [7.618, 4.014, 20.892], [4.644, 4.78, 13.635], [4.861, 2.267, 22.674], [7.303, 9.257, 22.71], [6.155, 0.511, 22.296], [9.044, 9.269, 18.641], [3.491, 5.765, 21.198], [7.89, 3.961, 18.488], [8.736, 9.263, 21.176], [2.047, 2.261, 22.722], [4.137, 0.558, 17.204], [9.599, 1.775, 16.329], [3.184, 7.892, 16.652], [6.155, 4.013, 22.294], [10.105, 2.263, 22.652], [0.9, 4.01, 22.287], [5.772, 7.651, 16.745], [4.843, 4.722, 16.367], [10.459, 7.509, 14.11], [4.9, 0.519, 20.715], [4.9, 7.513, 20.714], [7.304, 5.763, 22.708], [2.046, 5.763, 22.714], [3.271, 9.32, 19.107], [7.62, 7.512, 20.89], [10.147, 0.516, 20.696], [6.141, 2.691, 18.313], [8.68, 2.182, 19.118], [10.148, 7.517, 20.697], [3.143, 6.023, 14.347], [5.142, 2.972, 14.094], [6.157, 7.51, 22.292], [6.678, 5.799, 16.283], [7.303, 2.264, 22.71], [0.899, 7.514, 22.285], [3.812, 5.958, 18.982], [3.488, 9.266, 21.197], [4.859, 9.266, 22.669], [5.949, 9.198, 18.756], [2.045, 9.264, 22.718], [2.494, 0.581, 18.397], [8.174, 7.04, 17.396], [5.547, 0.772, 18.581], [7.145, 0.425, 17.223], [10.106, 5.764, 22.652], [4.859, 5.765, 22.674], [8.477, 8.609, 15.44], [4.415, 7.791, 18.351], [1.006, 6.02, 18.715], [0.944, 4.022, 18.887], [2.548, 3.93, 17.771], [9.821, 0.856, 18.021], [8.736, 2.264, 21.177], [9.601, 3.762, 15.64], [2.372, 0.515, 20.902], [10.148, 4.011, 20.699], [9.919, 4.073, 17.625], [2.374, 7.517, 20.904], [4.898, 4.018, 20.714], [0.925, 1.912, 18.768], [10.103, 9.269, 22.651], [7.619, 0.512, 20.899], [8.844, 5.641, 19.222], [7.378, 8.917, 17.323], [4.769, 0.756, 13.458], [5.459, 9.296, 14.203], [7.32, 0.78, 13.682], [6.79, 2.07, 15.624], [1.085, 5.805, 13.47], [0.116, 7.383, 16.59], [2.652, 8.99, 13.536], [0.791, 4.595, 15.117], [1.412, 8.998, 15.542], [8.589, 3.026, 14.064], [7.64, 3.952, 16.472], [8.685, 5.853, 15.209], [7.441, 8.99, 13.512], [4.343, 7.774, 14.835], [3.47, 6.43, 10.659], [2.209, 5.77, 16.567], [5.915, 6.179, 14.393]]}, "run_times": ["melt and quench of 2 cells with the learned potential PET-MAD, 64 runs (161 atoms): 2,178 to 7,550 s each on 4 vCPUs (AMD EPYC, Intel Xeon).", "r²SCAN relaxation, 127 runs (161 atoms): 115 to 838 s each on 16 vCPUs (AMD EPYC, Intel Xeon).", "HSE06 single point, 4 runs (161 atoms): 594 to 730 s each on 16 vCPUs (AMD EPYC)."]}